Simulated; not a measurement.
{"formula": "Al2VS4", "space_group": "C2/m", "property": "orbital make-up of the electronic states", "method": {"name": "r²SCAN, with Löwdin's projections of the states", "program": "our DFT code", "known_error": "In our tests on 61 crystals, our DFT code and VASP agreed within 0.05 eV on a centre and 1 point on a share nine times in ten, but another choice of orbitals often changes a share by 10 to 60% of itself, and typically moves a centre by 0.1 eV, or by 0.3 for an early metal's d and 0.7 for a metal's p."}, "notes": ["Our DFT code projects the states on free atoms' orbitals, made orthogonal by Löwdin's method, and our own script averages over energy, so counts and shares are approximate.", "A shell's centre is the mean energy of the middle 80% of its filled states, over all its element's atoms, and its marks are the means around their 10% and 90% points. Its count includes its share of the bonds, so a formally empty shell has one too.", "Energies are from the valence-band top, and states are counted down to −17 eV. A shell may have gaps between its marks, so its centre is a mean and needn't be a level. Weight in a distant band can pull a mark far out, and the centre too.", "The shares of the highest filled and the lowest empty state are means over any states that are degenerate with them. Those within 0.3 eV can differ, since a flatter band nearby can outweigh that state.", "The rest of the states lies in shells that aren't named, such as most elements' outer s, or in no orbital, as between the atoms. At the lowest empty state it is so large that the named shells are a poor description. Most metals' empty p shells aren't projected on, so their neighbours' counts and shares take in part of that weight.", "The remaining notes are on the crystal's structure and ground state.", "r²SCAN can choose the wrong magnetic order, or give one to a crystal that really has none."], "caution": "The crystal's structure or ground state is in some doubt; see the notes after the results.", "structure": {"cell": {"a": 12.781, "b": 3.494, "c": 6.019, "beta": 116.02}, "sites": [["Al", "4i", 0.2664, 0, 0.2846], ["V", "2a", 0, 0, 0], ["S", "4i", 0.1273, 0, 0.4543], ["S", "4i", 0.3604, 0, 0.0177]], "relaxed_in": "r²SCAN", "starting_structure": "a calculated one from the Alexandria database"}, "values": {"filled_shells": {"Al 3p": {"electrons_per_atom": 1.7, "centre_eV": null, "lower_mark_eV": null, "upper_mark_eV": -3.1}, "V 3d": {"electrons_per_atom": 3.8, "centre_eV": -1.28, "lower_mark_eV": -4.9, "upper_mark_eV": -0.2}, "S 3p": {"electrons_per_atom": 4.7, "centre_eV": -3.92, "lower_mark_eV": -6.6, "upper_mark_eV": -2.0}}, "shares_within_0.3_eV_of_the_valence_band_top_percent": {"V 3d": 79, "S 3p": 17, "Al 3p": 1, "the rest": 3}, "shares_within_0.3_eV_of_the_conduction_band_bottom_percent": {"V 3d": 56, "S 3p": 9, "Al 3p": 6, "the rest": 29}, "shares_of_the_highest_filled_state_percent": {"V 3d": 77, "S 3p": 21, "the rest": 2}, "shares_of_the_lowest_empty_state_percent": {"V 3d": 44, "S 3p": 10, "Al 3p": 5, "the rest": 41}}, "ground_state": {"method": "r²SCAN", "program": "our DFT code", "energy_above_hull_meV_per_atom": 20, "magnetic_order": "antiferromagnetic"}, "notes_on_the_results": {"notes": ["Part of Al 3p lies far down, among the s bands, which pull its lower mark down to −14.4 eV, and can pull its centre too, which comes out at −8.17 eV, so neither is given as a value.", "The remaining notes are on the crystal's structure and ground state.", "Without a U, the gap in r²SCAN of a compound with moments on an open d shell can be several times too narrow."]}, "run_times": {"this_property": ["Our DFT code, r²SCAN single point with density of states (14 atoms, 100 k-points, 900-point k-mesh for the density of states, spin-polarised): 29 s on 16 vCPUs (AMD EPYC)."]}}